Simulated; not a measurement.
{"material": "TiSi on c-BN(001)", "family": "contacts to nitride semiconductors", "design": {"semiconductor": "c-BN", "face": "(001)", "contact": "TiSi"}, "name": "TiSi on c-BN(001)", "semiconductor": "c-BN", "semiconductor_face": "(001)", "contact": "TiSi", "contact_structure": "FeB type", "contact_space_group": "Pnma", "spin": "none, so any magnetic order is left out", "terminating_element": null, "segregated_element": null, "method": "Periodic cells of alternating semiconductor and contact, each with two interfaces and its own orientation of the contact, which takes the strain. The learned potential PET-MAD chose each cell's endings and arrangement. Our DFT code then relaxed all but the semiconductor's middle in r²SCAN (PAW, 480 eV). A barrier joins r²SCAN's Fermi level to the bulk's HSE06 band edges through the electrostatic potential in that middle, with spin–orbit coupling in the valence edge. It and the interface energy are means of the cell's two interfaces. The interface energy is against the bulk semiconductor and the strained contact, whose strain energy is the learned potential's, at the chemical potentials given, which are in the middle of any range that is left free, and against the pure element for any added atoms. That with no reservoir has each cell at the potentials that favour it least, of those that the two crystals allow. A relaxation has settled once its forces are under 0.12 eV/Å and the next step promises under 0.03 eV, or once they are under 0.35 eV/Å and two steps have gained under 0.03 eV.", "check_against_measurements": {"summary": "This method failed its comparison with measurements on such contacts. Against published electron barriers of 13 contacts on GaN and AlN, it was 1.16 eV off (root mean square), though studies of n-type and p-type layers differ by more than that among themselves. Within one study, the difference between two contacts was 1.00 eV off, which is worse than the 0.42 eV of predicting none. AlGaN₂, BN, most compounds and interface energies are unchecked. That comparison came before the search was made to favour stoichiometric faces, and a rerun of most of its cases was still worse than predicting none. The calculated gaps of GaN and AlN are 3.15 and 5.61 eV, against a measured 3.43 (Liu et al., MRS Proceedings) and 6.02 (Physical Review B 82, 075208, 2010). So these values are this method's, and aren't known to be a real contact's.", "properties": {}}, "notes": ["every interface is clean and at 0 K; the search lets the outer 3 to 4 Å of each crystal mix, which for a reactive metal can take up most or all of the contact, as that may be only 11 Å thick", "the search is short and can miss the lowest arrangement, and the barriers have no image lowering or band bending", "the k-mesh is shifted to leave out the zone's centre, so states at a band's very edge aren't sampled; a negative barrier means that the Fermi level lies in the band, and its size is rough", "VASP supplied the band edges' small steps from the k-mesh to the true extrema, and the spin–orbit shift", "in choosing the cells, any more or less N than a stoichiometric face has was priced at whichever end of the semiconductor's range of chemical potentials favours it least"], "electron_barrier_eV": 3.12, "hole_barrier_eV": 2.66, "hse06_band_gap_eV": 5.78, "interface_energy_J_per_m2": 3.16, "interface_energy_with_no_reservoir_J_per_m2": 4.16, "values_are": "means over the cells", "cells_without_a_result": 0, "barrier_standard_error_eV": 0.16, "barrier_standard_error_is": "from the 0.27 eV by which such a contact's cells usually scatter", "chemical_potentials_against_the_elements_eV": {"B": -1.32, "N": -1.32, "Ti": -0.8, "Si": -0.8}, "cells": [{"contact_face": "(100)", "contact_strains_percent": [2.4, -6.2], "area_angstrom2": 52.2, "formula": "B73N76Si24Ti30", "electron_barrier_eV": 2.99, "hole_barrier_eV": 2.79, "interface_energy_J_per_m2": 2.97, "rough_electron_barriers_at_the_semiconductors_upper_and_lower_faces_from_the_field_in_its_middle_eV": [2.93, 3.05], "k_mesh": [6, 4, 1], "largest_force_eV_per_angstrom": 0.34, "relaxation_settled": true, "thickest_mixed_layer_angstrom": 0.0, "contact_atoms": 54, "contact_atoms_over_3.6_angstrom_from_the_semiconductors": 33, "structure_from_the_learned_potential": {"lattice_angstrom": [[5.11, 0.0, 0.0], [0.0, 10.22, 0.0], [1.135, -2.663, 32.654]], "species": ["Si", "Si", "Si", "Si", "Si", "Si", "Ti", "Ti", "Ti", "Ti", "Ti", "Ti", "N", "B", "N", "N", "N", "N", "N", "B", "B", "B", "B", "B", "B", "B", "B", "N", "N", "N", "N", "N", "N", "N", "N", "B", "B", "B", "B", "B", "B", "B", "B", "N", "N", "N", "N", "N", "N", "N", "N", "B", "B", "B", "B", "B", "B", "B", "B", "N", "N", "N", "N", "N", "N", "N", "N", "B", "B", "B", "B", "B", "B", "B", "B", "N", "N", "N", "N", "N", "N", "N", "N", "B", "B", "B", "B", "B", "B", "B", "B", "N", "N", "N", "N", "N", "N", "N", "N", "B", "B", "B", "B", "B", "B", "B", "B", "N", "N", "N", "N", "N", "N", "N", "N", "B", "B", "B", "B", "B", "B", "B", "B", "N", "N", "N", "N", "N", "N", "N", "N", "B", "B", "B", "B", "B", "B", "B", "B", "N", "N", "N", "N", "N", "N", "N", "N", "B", "B", "B", "B", "B", "B", "B", "B", "N", "N", "N", "N", "N", "N", "Ti", "Ti", "Ti", "Ti", "Ti", "Ti", "Si", "Si", "Si", "Si", "Si", "Si", "Ti", "Ti", "Ti", "Ti", "Ti", "Ti", "Si", "Si", "Si", "Si", "Si", "Si", "Ti", "Ti", "Ti", "Ti", "Ti", "Ti", "Si", "Si", "Si", "Si", "Si", "Si", "Ti", "Ti", "Ti", "Ti", "Ti", "Ti"], "cartesian_positions_angstrom": [[4.445, 7.53, -11.624], [4.371, 4.085, -11.586], [4.366, 0.655, -11.492], [2.773, 2.376, -11.17], [2.876, 5.807, -11.151], [2.888, 9.159, -10.848], [0.569, 5.834, -10.054], [0.288, 2.441, -9.951], [0.513, 9.278, -9.768], [2.784, 4.032, -9.264], [3.504, 7.211, -9.166], [2.832, 0.919, -9.146], [0.252, 7.592, -8.584], [1.515, 6.944, -8.326], [1.399, 2.599, -8.235], [3.896, 2.529, -8.221], [1.311, 10.11, -8.137], [3.842, 5.318, -8.116], [1.336, 5.418, -8.07], [0.057, 2.582, -7.335], [2.601, 2.572, -7.277], [0.003, 5.182, -7.254], [0.121, 10.202, -7.225], [2.606, 5.194, -7.183], [4.718, 7.647, -7.173], [2.407, 10.161, -7.137], [2.771, 7.609, -7.099], [0.01, 1.28, -6.382], [0.032, 3.853, -6.382], [5.045, 8.941, -6.351], [2.572, 1.266, -6.337], [2.583, 3.862, -6.333], [2.524, 8.92, -6.292], [5.076, 6.407, -6.27], [2.57, 6.373, -6.191], [3.846, 1.277, -5.443], [1.289, 3.844, -5.437], [3.862, 3.836, -5.445], [1.279, 1.284, -5.428], [1.243, 8.913, -5.4], [3.806, 8.966, -5.387], [1.257, 6.404, -5.37], [3.839, 6.375, -5.329], [1.267, -0.001, -4.534], [3.842, 2.556, -4.546], [1.281, 2.558, -4.537], [3.831, 0.017, -4.515], [1.273, 5.105, -4.506], [1.26, 7.671, -4.486], [3.828, 7.684, -4.476], [3.845, 5.084, -4.49], [2.547, 7.673, -3.589], [2.549, 0.006, -3.61], [2.559, 2.555, -3.62], [2.556, 5.099, -3.604], [5.104, 7.671, -3.588], [5.111, 0.008, -3.607], [5.113, 2.553, -3.619], [5.115, 5.098, -3.598], [2.555, 8.942, -2.71], [2.555, 1.278, -2.71], [2.555, 3.832, -2.71], [2.555, 6.387, -2.71], [5.11, 8.942, -2.71], [5.11, 1.278, -2.71], [5.11, 3.832, -2.71], [5.11, 6.387, -2.71], [3.832, 6.387, -1.807], [3.832, 8.942, -1.807], [3.832, 1.278, -1.807], [3.832, 3.832, -1.807], [1.278, 6.387, -1.807], [1.278, 8.942, -1.807], [1.278, 1.278, -1.807], [1.278, 3.832, -1.807], [3.832, 7.665, -0.903], [3.832, 10.22, -0.903], [3.832, 2.555, -0.903], [3.832, 5.11, -0.903], [1.278, 7.665, -0.903], [1.278, 10.22, -0.903], [1.278, 2.555, -0.903], [1.278, 5.11, -0.903], [0.0, 5.11, 0.0], [0.0, 7.665, 0.0], [0.0, 0.0, 0.0], [0.0, 2.555, 0.0], [2.555, 5.11, 0.0], [2.555, 7.665, 0.0], [2.555, 0.0, 0.0], [2.555, 2.555, 0.0], [0.0, 6.387, 0.903], [0.0, 8.942, 0.903], [0.0, 1.278, 0.903], [0.0, 3.832, 0.903], [2.555, 6.387, 0.903], [2.555, 8.942, 0.903], [2.555, 1.278, 0.903], [2.555, 3.832, 0.903], [1.278, 3.832, 1.807], [1.278, 6.387, 1.807], [1.278, 8.942, 1.807], [1.278, 1.278, 1.807], [3.832, 3.832, 1.807], [3.832, 6.387, 1.807], [3.832, 8.942, 1.807], [3.832, 1.278, 1.807], [1.278, 5.11, 2.71], [1.278, 7.665, 2.71], [1.278, 10.22, 2.71], [1.278, 2.555, 2.71], [3.832, 5.11, 2.71], [3.832, 7.665, 2.71], [3.832, 10.22, 2.71], [3.832, 2.555, 2.71], [2.556, 2.558, 3.6], [2.556, 5.112, 3.603], [2.558, 7.667, 3.609], [2.554, -0.008, 3.606], [-0.0, 2.566, 3.601], [0.002, 5.115, 3.6], [-0.001, 7.668, 3.603], [0.0, -0.011, 3.608], [0.009, 6.397, 4.499], [2.563, 6.388, 4.513], [5.099, 1.278, 4.505], [2.546, 1.275, 4.511], [2.562, 3.832, 4.513], [0.006, 3.837, 4.516], [2.55, 8.941, 4.522], [5.105, 8.938, 4.527], [1.26, 1.27, 5.377], [3.832, 1.269, 5.382], [3.86, 6.388, 5.388], [1.268, 6.386, 5.393], [3.835, 3.858, 5.413], [1.29, 3.843, 5.408], [3.816, 8.927, 5.426], [1.283, 8.936, 5.427], [3.859, 5.146, 6.306], [1.277, 5.122, 6.3], [1.279, 2.55, 6.306], [3.839, 2.562, 6.318], [1.261, 0.017, 6.314], [3.805, 10.223, 6.325], [1.278, 7.661, 6.326], [3.832, 7.648, 6.336], [2.567, 2.305, 7.042], [2.557, 7.341, 7.109], [2.572, 5.362, 7.154], [2.552, 0.146, 7.177], [0.005, 5.097, 7.256], [5.063, -0.002, 7.25], [5.103, 2.528, 7.295], [5.111, 7.651, 7.299], [0.031, 3.806, 8.109], [5.098, 8.961, 8.111], [0.024, 1.24, 8.155], [2.598, 1.39, 8.162], [0.022, 6.36, 8.197], [2.622, 4.679, 8.471], [1.798, 6.383, 9.113], [1.441, 10.149, 9.126], [1.587, 3.155, 9.22], [4.25, 4.797, 9.702], [4.198, 8.215, 9.736], [4.026, 1.418, 9.83], [1.473, 8.208, 10.918], [1.378, 4.842, 11.092], [1.396, 1.444, 11.111], [2.984, 9.924, 11.431], [3.048, 6.496, 11.464], [3.008, 3.167, 11.492], [0.265, 6.558, 12.468], [0.231, 9.893, 12.411], [0.222, 3.138, 12.486], [2.794, 4.835, 13.467], [2.808, 8.232, 13.393], [2.812, 1.41, 13.412], [0.347, 4.837, 14.329], [0.377, 8.244, 14.312], [0.363, 1.405, 14.299], [3.972, 6.551, 14.926], [3.967, 9.933, 14.916], [3.97, 3.111, 14.933], [1.543, 6.539, 15.783], [1.546, 9.937, 15.786], [1.533, 3.118, 15.785], [4.088, 4.833, 16.798], [4.097, 8.242, 16.81], [4.092, 1.407, 16.816], [1.413, 4.841, 17.661], [1.416, 8.238, 17.667], [1.422, 1.408, 17.671], [2.919, 6.539, 18.276], [2.92, 9.919, 18.314], [2.912, 3.138, 18.274], [0.235, 6.554, 19.16], [0.257, 9.912, 19.188], [0.251, 3.123, 19.137], [2.853, 4.871, 20.142], [2.772, 8.172, 20.196], [2.768, 1.442, 20.126]]}, "structure_relaxed_in_r2scan": {"lattice_angstrom": [[5.11, 0.0, 0.0], [0.0, 10.22, 0.0], [1.158, -2.77, 32.524]], "species": ["Si", "Si", "Si", "Si", "Si", "Si", "Ti", "Ti", "Ti", "Ti", "Ti", "Ti", "N", "B", "N", "N", "N", "N", "N", "B", "B", "B", "B", "B", "B", "B", "B", "N", "N", "N", "N", "N", "N", "N", "N", "B", "B", "B", "B", "B", "B", "B", "B", "N", "N", "N", "N", "N", "N", "N", "N", "B", "B", "B", "B", "B", "B", "B", "B", "N", "N", "N", "N", "N", "N", "N", "N", "B", "B", "B", "B", "B", "B", "B", "B", "N", "N", "N", "N", "N", "N", "N", "N", "B", "B", "B", "B", "B", "B", "B", "B", "N", "N", "N", "N", "N", "N", "N", "N", "B", "B", "B", "B", "B", "B", "B", "B", "N", "N", "N", "N", "N", "N", "N", "N", "B", "B", "B", "B", "B", "B", "B", "B", "N", "N", "N", "N", "N", "N", "N", "N", "B", "B", "B", "B", "B", "B", "B", "B", "N", "N", "N", "N", "N", "N", "N", "N", "B", "B", "B", "B", "B", "B", "B", "B", "N", "N", "N", "N", "N", "N", "Ti", "Ti", "Ti", "Ti", "Ti", "Ti", "Si", "Si", "Si", "Si", "Si", "Si", "Ti", "Ti", "Ti", "Ti", "Ti", "Ti", "Si", "Si", "Si", "Si", "Si", "Si", "Ti", "Ti", "Ti", "Ti", "Ti", "Ti", "Si", "Si", "Si", "Si", "Si", "Si", "Ti", "Ti", "Ti", "Ti", "Ti", "Ti"], "cartesian_positions_angstrom": [[4.442, 7.617, -11.658], [4.396, 4.162, -11.563], [4.378, 0.738, -11.476], [2.79, 2.465, -11.178], [2.91, 5.89, -11.111], [2.899, 9.23, -10.88], [0.556, 5.917, -10.123], [0.227, 2.482, -9.896], [0.524, 9.248, -9.846], [2.78, 4.108, -9.246], [3.493, 7.354, -9.16], [2.715, 0.974, -9.2], [0.268, 7.567, -8.617], [1.517, 6.867, -8.344], [1.396, 2.601, -8.235], [3.893, 2.521, -8.216], [1.28, 10.124, -8.164], [3.83, 5.287, -8.084], [1.315, 5.385, -8.058], [0.051, 2.578, -7.334], [2.607, 2.558, -7.283], [-0.008, 5.165, -7.249], [0.144, 10.216, -7.208], [2.599, 5.184, -7.157], [4.779, 7.642, -7.182], [2.45, 10.164, -7.181], [2.761, 7.607, -7.111], [0.022, 1.281, -6.38], [0.032, 3.84, -6.371], [5.061, 8.943, -6.361], [2.558, 1.266, -6.337], [2.574, 3.841, -6.326], [2.538, 8.918, -6.317], [5.078, 6.405, -6.269], [2.573, 6.388, -6.201], [3.843, 1.274, -5.455], [1.284, 3.841, -5.436], [3.859, 3.825, -5.449], [1.288, 1.276, -5.425], [1.256, 8.915, -5.42], [3.818, 8.959, -5.406], [1.263, 6.41, -5.383], [3.84, 6.374, -5.339], [1.268, -0.012, -4.523], [3.843, 2.548, -4.537], [1.28, 2.555, -4.531], [3.833, 0.008, -4.521], [1.272, 5.114, -4.508], [1.265, 7.675, -4.488], [3.833, 7.68, -4.49], [3.843, 5.086, -4.497], [2.556, 7.672, -3.597], [2.553, 0.003, -3.614], [2.559, 2.554, -3.623], [2.557, 5.102, -3.608], [5.102, 7.672, -3.593], [5.107, 0.004, -3.611], [5.116, 2.553, -3.621], [5.112, 5.099, -3.603], [2.555, 8.942, -2.71], [2.555, 1.278, -2.71], [2.555, 3.832, -2.71], [2.555, 6.387, -2.71], [5.11, 8.942, -2.71], [5.11, 1.278, -2.71], [5.11, 3.832, -2.71], [5.11, 6.387, -2.71], [3.832, 6.387, -1.807], [3.832, 8.942, -1.807], [3.832, 1.278, -1.807], [3.832, 3.832, -1.807], [1.278, 6.387, -1.807], [1.278, 8.942, -1.807], [1.278, 1.278, -1.807], [1.278, 3.832, -1.807], [3.832, 7.665, -0.903], [3.832, 10.22, -0.903], [3.832, 2.555, -0.903], [3.832, 5.11, -0.903], [1.278, 7.665, -0.903], [1.278, 10.22, -0.903], [1.278, 2.555, -0.903], [1.278, 5.11, -0.903], [0.0, 5.11, 0.0], [0.0, 7.665, 0.0], [0.0, 0.0, 0.0], [0.0, 2.555, 0.0], [2.555, 5.11, 0.0], [2.555, 7.665, 0.0], [2.555, 0.0, 0.0], [2.555, 2.555, 0.0], [0.0, 6.387, 0.903], [0.0, 8.942, 0.903], [0.0, 1.278, 0.903], [0.0, 3.832, 0.903], [2.555, 6.387, 0.903], [2.555, 8.942, 0.903], [2.555, 1.278, 0.903], [2.555, 3.832, 0.903], [1.278, 3.832, 1.807], [1.278, 6.387, 1.807], [1.278, 8.942, 1.807], [1.278, 1.278, 1.807], [3.832, 3.832, 1.807], [3.832, 6.387, 1.807], [3.832, 8.942, 1.807], [3.832, 1.278, 1.807], [1.278, 5.11, 2.71], [1.278, 7.665, 2.71], [1.278, 10.22, 2.71], [1.278, 2.555, 2.71], [3.832, 5.11, 2.71], [3.832, 7.665, 2.71], [3.832, 10.22, 2.71], [3.832, 2.555, 2.71], [2.555, 2.56, 3.606], [2.559, 5.11, 3.61], [2.554, 7.663, 3.613], [2.555, -0.006, 3.61], [-0.002, 2.567, 3.605], [-0.001, 5.11, 3.608], [0.003, 7.663, 3.608], [-0.003, -0.012, 3.609], [0.01, 6.393, 4.507], [2.563, 6.386, 4.511], [5.094, 1.278, 4.495], [2.544, 1.278, 4.505], [2.558, 3.832, 4.518], [0.004, 3.834, 4.522], [2.56, 8.939, 4.518], [5.111, 8.936, 4.526], [1.249, 1.264, 5.384], [3.831, 1.269, 5.39], [3.858, 6.392, 5.404], [1.274, 6.391, 5.407], [3.834, 3.85, 5.424], [1.284, 3.839, 5.422], [3.824, 8.929, 5.434], [1.289, 8.937, 5.433], [3.852, 5.14, 6.307], [1.282, 5.12, 6.305], [1.277, 2.54, 6.308], [3.828, 2.553, 6.325], [1.271, 0.014, 6.315], [3.815, 10.222, 6.325], [1.286, 7.663, 6.336], [3.829, 7.657, 6.344], [2.558, 2.305, 7.072], [2.558, 7.413, 7.151], [2.577, 5.279, 7.146], [2.559, 0.144, 7.163], [0.007, 5.112, 7.274], [5.065, -0.005, 7.263], [5.099, 2.538, 7.292], [5.118, 7.66, 7.306], [0.032, 3.815, 8.107], [5.108, 8.957, 8.126], [0.033, 1.251, 8.157], [2.588, 1.369, 8.176], [0.015, 6.375, 8.208], [2.636, 4.646, 8.445], [1.804, 6.376, 9.096], [1.45, 10.124, 9.111], [1.553, 3.153, 9.194], [4.211, 4.802, 9.728], [4.203, 8.162, 9.745], [4.005, 1.373, 9.77], [1.523, 8.194, 10.868], [1.438, 4.814, 11.059], [1.455, 1.424, 11.077], [3.034, 9.904, 11.384], [3.076, 6.483, 11.438], [3.052, 3.12, 11.449], [0.307, 6.538, 12.407], [0.297, 9.875, 12.348], [0.283, 3.116, 12.429], [2.848, 4.804, 13.41], [2.853, 8.221, 13.324], [2.86, 1.384, 13.356], [0.405, 4.816, 14.265], [0.427, 8.219, 14.24], [0.418, 1.382, 14.231], [4.026, 6.529, 14.844], [4.031, 9.908, 14.841], [4.033, 3.089, 14.859], [1.602, 6.519, 15.697], [1.615, 9.913, 15.698], [1.598, 3.1, 15.7], [4.158, 4.815, 16.705], [4.16, 8.217, 16.721], [4.166, 1.384, 16.725], [1.468, 4.818, 17.57], [1.483, 8.218, 17.569], [1.493, 1.384, 17.573], [2.967, 6.511, 18.169], [2.982, 9.895, 18.205], [2.971, 3.117, 18.156], [0.27, 6.551, 19.042], [0.311, 9.898, 19.076], [0.295, 3.087, 19.028], [2.875, 4.828, 20.028], [2.827, 8.147, 20.077], [2.839, 1.427, 20.011]]}}, {"contact_face": "(100)", "contact_strains_percent": [5.5, 2.4], "area_angstrom2": 39.2, "formula": "B56N57Si16Ti20", "electron_barrier_eV": 3.2, "hole_barrier_eV": 2.58, "interface_energy_J_per_m2": 3.04, "k_mesh": [6, 4, 1], "largest_force_eV_per_angstrom": 0.256, "relaxation_settled": true, "thickest_mixed_layer_angstrom": 0.0, "contact_atoms": 36, "contact_atoms_over_3.6_angstrom_from_the_semiconductors": 20, "structure_from_the_learned_potential": {"lattice_angstrom": [[5.11, 0.0, 0.0], [0.0, 7.665, 0.0], [1.818, 2.631, 31.74]], "species": ["Ti", "Ti", "Si", "Si", "Si", "Si", "Ti", "Ti", "Ti", "Ti", "N", "B", "N", "N", "N", "N", "B", "B", "B", "B", "B", "B", "N", "N", "N", "N", "N", "N", "B", "B", "B", "B", "B", "B", "N", "N", "N", "N", "N", "N", "B", "B", "B", "B", "B", "B", "N", "N", "N", "N", "N", "N", "B", "B", "B", "B", "B", "B", "N", "N", "N", "N", "N", "N", "B", "B", "B", "B", "B", "B", "N", "N", "N", "N", "N", "N", "B", "B", "B", "B", "B", "B", "N", "N", "N", "N", "N", "N", "B", "B", "B", "B", "B", "B", "N", "N", "N", "N", "N", "N", "B", "B", "B", "B", "B", "B", "N", "N", "N", "N", "N", "N", "B", "B", "B", "B", "B", "B", "N", "N", "N", "B", "N", "Ti", "Ti", "Ti", "Ti", "Si", "Si", "Si", "Si", "Ti", "Ti", "Ti", "Ti", "Si", "Si", "Si", "Si", "Ti", "Ti", "Ti", "Ti", "Si", "Si", "Si", "Si", "Ti", "Ti"], "cartesian_positions_angstrom": [[1.484, 2.796, -12.306], [1.462, 6.722, -12.251], [4.147, 2.825, -11.508], [4.121, 6.624, -11.431], [2.63, 4.73, -11.13], [2.582, 1.012, -10.814], [0.237, 4.656, -9.869], [4.967, 0.776, -9.749], [2.676, 6.444, -9.222], [3.164, 3.224, -9.168], [5.053, 2.527, -8.599], [1.347, 1.943, -8.308], [1.322, 5.084, -8.179], [3.842, 5.002, -8.176], [3.862, 0.052, -8.114], [1.299, 0.33, -8.104], [0.02, 5.117, -7.303], [2.56, 5.068, -7.266], [5.109, 0.032, -7.244], [2.597, 0.11, -7.239], [0.123, 2.54, -7.109], [2.323, 2.525, -7.056], [0.022, 6.398, -6.362], [2.561, 6.4, -6.359], [0.012, 3.834, -6.331], [2.539, 3.83, -6.3], [5.084, 1.283, -6.271], [2.574, 1.286, -6.235], [3.844, 6.389, -5.447], [1.285, 6.394, -5.441], [3.839, 3.83, -5.406], [1.259, 3.846, -5.378], [3.841, 1.284, -5.358], [1.26, 1.269, -5.354], [3.829, 5.116, -4.53], [1.272, 5.124, -4.515], [1.276, 7.653, -4.508], [3.832, 7.649, -4.51], [3.831, 2.566, -4.493], [1.266, 2.564, -4.491], [2.556, -0.011, -3.608], [2.552, 2.562, -3.601], [2.554, 5.116, -3.616], [5.108, -0.012, -3.609], [5.102, 2.562, -3.592], [5.102, 5.116, -3.612], [2.555, 1.278, -2.71], [2.555, 3.832, -2.71], [2.555, 6.387, -2.71], [5.11, 1.278, -2.71], [5.11, 3.832, -2.71], [5.11, 6.387, -2.71], [3.832, 6.387, -1.807], [3.832, 1.278, -1.807], [3.832, 3.832, -1.807], [1.278, 6.387, -1.807], [1.278, 1.278, -1.807], [1.278, 3.832, -1.807], [3.832, 7.665, -0.903], [3.832, 2.555, -0.903], [3.832, 5.11, -0.903], [1.278, 7.665, -0.903], [1.278, 2.555, -0.903], [1.278, 5.11, -0.903], [0.0, 5.11, 0.0], [0.0, 0.0, 0.0], [0.0, 2.555, 0.0], [2.555, 5.11, 0.0], [2.555, 0.0, 0.0], [2.555, 2.555, 0.0], [0.0, 6.387, 0.903], [0.0, 1.278, 0.903], [0.0, 3.832, 0.903], [2.555, 6.387, 0.903], [2.555, 1.278, 0.903], [2.555, 3.832, 0.903], [1.278, 3.832, 1.807], [1.278, 6.387, 1.807], [1.278, 1.278, 1.807], [3.832, 3.832, 1.807], [3.832, 6.387, 1.807], [3.832, 1.278, 1.807], [1.278, 5.11, 2.71], [1.278, 7.665, 2.71], [1.278, 2.555, 2.71], [3.832, 5.11, 2.71], [3.832, 7.665, 2.71], [3.832, 2.555, 2.71], [2.561, 2.554, 3.609], [2.562, 5.111, 3.608], [2.56, -0.004, 3.62], [-0.005, 2.556, 3.596], [-0.003, 5.113, 3.607], [-0.006, -0.002, 3.624], [0.001, 3.831, 4.481], [2.573, 3.832, 4.501], [2.557, 1.277, 4.526], [5.092, 1.28, 4.516], [2.572, 6.381, 4.528], [5.111, 6.386, 4.534], [1.271, 3.846, 5.364], [1.261, 1.3, 5.384], [3.864, 3.822, 5.398], [1.299, 6.377, 5.412], [3.828, 1.295, 5.435], [3.834, 6.378, 5.446], [1.244, 2.595, 6.244], [1.288, 7.66, 6.292], [1.31, 5.089, 6.309], [3.875, 5.068, 6.316], [3.837, 2.552, 6.35], [3.808, 0.013, 6.406], [2.503, 0.242, 7.149], [2.603, 4.86, 7.146], [2.493, 2.734, 7.162], [0.019, 2.58, 7.251], [0.048, 5.085, 7.27], [0.016, 7.655, 7.29], [0.282, 1.276, 8.091], [0.121, 6.37, 8.113], [0.098, 3.809, 8.205], [1.883, 1.414, 8.35], [2.726, 5.475, 8.466], [1.928, 3.787, 9.15], [1.68, 6.887, 9.236], [4.362, 5.313, 9.731], [4.633, 2.029, 9.848], [2.025, 1.597, 10.567], [1.565, 5.391, 11.187], [3.47, 7.398, 11.178], [3.331, 3.589, 11.406], [0.763, 7.598, 12.124], [0.729, 3.283, 12.168], [3.323, 5.534, 13.119], [3.304, 1.582, 13.072], [0.796, 5.47, 13.815], [0.834, 1.609, 14.036], [4.501, 7.386, 14.51], [4.468, 3.543, 14.48], [1.997, 7.321, 15.302], [1.971, 3.594, 15.289], [4.534, 5.456, 16.277], [4.53, 1.632, 16.311], [1.913, 5.447, 17.096], [1.929, 1.641, 17.075], [3.356, 7.381, 17.676], [3.344, 3.548, 17.666], [0.762, 7.392, 18.428], [0.726, 3.516, 18.512]]}, "structure_relaxed_in_r2scan": {"lattice_angstrom": [[5.11, 0.0, 0.0], [0.0, 7.665, 0.0], [1.753, 2.577, 31.715]], "species": ["Ti", "Ti", "Si", "Si", "Si", "Si", "Ti", "Ti", "Ti", "Ti", "N", "B", "N", "N", "N", "N", "B", "B", "B", "B", "B", "B", "N", "N", "N", "N", "N", "N", "B", "B", "B", "B", "B", "B", "N", "N", "N", "N", "N", "N", "B", "B", "B", "B", "B", "B", "N", "N", "N", "N", "N", "N", "B", "B", "B", "B", "B", "B", "N", "N", "N", "N", "N", "N", "B", "B", "B", "B", "B", "B", "N", "N", "N", "N", "N", "N", "B", "B", "B", "B", "B", "B", "N", "N", "N", "N", "N", "N", "B", "B", "B", "B", "B", "B", "N", "N", "N", "N", "N", "N", "B", "B", "B", "B", "B", "B", "N", "N", "N", "N", "N", "N", "B", "B", "B", "B", "B", "B", "N", "N", "N", "B", "N", "Ti", "Ti", "Ti", "Ti", "Si", "Si", "Si", "Si", "Ti", "Ti", "Ti", "Ti", "Si", "Si", "Si", "Si", "Ti", "Ti", "Ti", "Ti", "Si", "Si", "Si", "Si", "Ti", "Ti"], "cartesian_positions_angstrom": [[1.521, 2.781, -12.313], [1.486, 6.689, -12.264], [4.156, 2.787, -11.515], [4.112, 6.605, -11.423], [2.677, 4.699, -11.11], [2.617, 0.961, -10.868], [0.237, 4.661, -9.903], [4.953, 0.748, -9.769], [2.663, 6.443, -9.206], [3.248, 3.178, -9.152], [5.075, 2.53, -8.639], [1.34, 1.929, -8.331], [1.312, 5.103, -8.206], [3.842, 4.993, -8.183], [3.864, 0.061, -8.138], [1.299, 0.316, -8.132], [0.02, 5.116, -7.317], [2.554, 5.056, -7.283], [5.105, 0.026, -7.255], [2.594, 0.103, -7.241], [0.183, 2.541, -7.115], [2.261, 2.511, -7.064], [0.016, 6.392, -6.369], [2.562, 6.397, -6.367], [0.02, 3.834, -6.332], [2.535, 3.816, -6.32], [5.085, 1.275, -6.271], [2.569, 1.282, -6.251], [3.838, 6.387, -5.457], [1.284, 6.389, -5.459], [3.836, 3.824, -5.43], [1.268, 3.854, -5.392], [3.833, 1.284, -5.378], [1.263, 1.256, -5.366], [3.84, 5.109, -4.532], [1.282, 5.122, -4.518], [1.281, 7.649, -4.507], [3.842, 7.652, -4.51], [3.84, 2.564, -4.499], [1.274, 2.56, -4.5], [2.562, -0.008, -3.612], [2.556, 2.559, -3.606], [2.56, 5.114, -3.621], [5.114, -0.009, -3.609], [5.113, 2.559, -3.6], [5.115, 5.114, -3.617], [2.555, 1.278, -2.71], [2.555, 3.832, -2.71], [2.555, 6.387, -2.71], [5.11, 1.278, -2.71], [5.11, 3.832, -2.71], [5.11, 6.387, -2.71], [3.832, 6.387, -1.807], [3.832, 1.278, -1.807], [3.832, 3.832, -1.807], [1.278, 6.387, -1.807], [1.278, 1.278, -1.807], [1.278, 3.832, -1.807], [3.832, 7.665, -0.903], [3.832, 2.555, -0.903], [3.832, 5.11, -0.903], [1.278, 7.665, -0.903], [1.278, 2.555, -0.903], [1.278, 5.11, -0.903], [0.0, 5.11, 0.0], [0.0, 0.0, 0.0], [0.0, 2.555, 0.0], [2.555, 5.11, 0.0], [2.555, 0.0, 0.0], [2.555, 2.555, 0.0], [0.0, 6.387, 0.903], [0.0, 1.278, 0.903], [0.0, 3.832, 0.903], [2.555, 6.387, 0.903], [2.555, 1.278, 0.903], [2.555, 3.832, 0.903], [1.278, 3.832, 1.807], [1.278, 6.387, 1.807], [1.278, 1.278, 1.807], [3.832, 3.832, 1.807], [3.832, 6.387, 1.807], [3.832, 1.278, 1.807], [1.278, 5.11, 2.71], [1.278, 7.665, 2.71], [1.278, 2.555, 2.71], [3.832, 5.11, 2.71], [3.832, 7.665, 2.71], [3.832, 2.555, 2.71], [2.559, 2.554, 3.61], [2.562, 5.111, 3.616], [2.559, 0.006, 3.614], [-0.005, 2.559, 3.604], [-0.005, 5.11, 3.616], [-0.006, -0.008, 3.613], [0.001, 3.831, 4.508], [2.568, 3.828, 4.507], [2.55, 1.28, 4.517], [5.086, 1.275, 4.496], [2.568, 6.394, 4.521], [5.108, 6.387, 4.535], [1.283, 3.826, 5.396], [1.239, 1.29, 5.377], [3.847, 3.818, 5.424], [1.294, 6.39, 5.418], [3.834, 1.286, 5.43], [3.832, 6.386, 5.45], [1.246, 2.568, 6.263], [1.261, 7.667, 6.286], [1.315, 5.094, 6.314], [3.876, 5.08, 6.325], [3.832, 2.54, 6.365], [3.809, 0.022, 6.395], [2.493, 0.316, 7.135], [2.607, 5.054, 7.112], [2.49, 2.438, 7.159], [0.027, 2.577, 7.283], [0.062, 5.092, 7.307], [0.013, 7.649, 7.3], [0.284, 1.268, 8.126], [0.098, 6.364, 8.142], [0.102, 3.816, 8.213], [1.911, 1.348, 8.367], [2.693, 5.383, 8.475], [1.878, 3.708, 9.224], [1.661, 6.833, 9.248], [4.331, 5.283, 9.772], [4.544, 1.822, 9.926], [1.951, 1.519, 10.685], [1.641, 5.333, 11.188], [3.378, 7.287, 11.265], [3.298, 3.5, 11.442], [0.703, 7.478, 12.179], [0.666, 3.261, 12.202], [3.276, 5.446, 13.206], [3.244, 1.502, 13.128], [0.753, 5.382, 13.891], [0.761, 1.54, 14.037], [4.446, 7.312, 14.545], [4.407, 3.46, 14.517], [1.94, 7.267, 15.316], [1.913, 3.49, 15.308], [4.48, 5.376, 16.307], [4.468, 1.562, 16.33], [1.866, 5.37, 17.093], [1.872, 1.556, 17.078], [3.307, 7.303, 17.658], [3.29, 3.464, 17.652], [0.71, 7.314, 18.413], [0.682, 3.433, 18.478]]}}, {"contact_face": "(110)", "contact_strains_percent": [2.9, 2.4], "area_angstrom2": 39.2, "formula": "B53N55Si16Ti17", "electron_barrier_eV": 3.16, "hole_barrier_eV": 2.62, "interface_energy_J_per_m2": 3.48, "rough_electron_barriers_at_the_semiconductors_upper_and_lower_faces_from_the_field_in_its_middle_eV": [3.05, 3.27], "k_mesh": [6, 4, 1], "largest_force_eV_per_angstrom": 0.316, "relaxation_settled": true, "thickest_mixed_layer_angstrom": 0.3, "contact_atoms": 33, "contact_atoms_over_3.6_angstrom_from_the_semiconductors": 18, "structure_from_the_learned_potential": {"lattice_angstrom": [[5.11, 0.0, 0.0], [0.0, 7.665, 0.0], [-0.987, -0.131, 29.697]], "species": ["Ti", "Si", "Si", "Ti", "Ti", "Si", "Ti", "Si", "N", "Ti", "N", "N", "B", "B", "B", "B", "B", "N", "N", "N", "N", "N", "N", "B", "B", "B", "B", "B", "B", "N", "N", "N", "N", "N", "N", "B", "B", "B", "B", "B", "B", "N", "N", "N", "N", "N", "N", "B", "B", "B", "B", "B", "B", "N", "N", "N", "N", "N", "N", "B", "B", "B", "B", "B", "B", "N", "N", "N", "N", "N", "N", "B", "B", "B", "B", "B", "B", "N", "N", "N", "N", "N", "N", "B", "B", "B", "B", "B", "B", "N", "N", "N", "N", "N", "N", "B", "B", "B", "B", "B", "B", "N", "N", "N", "N", "N", "N", "B", "B", "B", "B", "B", "B", "N", "N", "N", "N", "Si", "Ti", "Si", "Ti", "Ti", "Si", "Si", "Ti", "Ti", "Si", "Si", "Ti", "Ti", "Si", "Si", "Ti", "Ti", "Si", "Si", "Ti", "Ti", "Si", "Si", "Ti"], "cartesian_positions_angstrom": [[2.552, 1.695, -11.562], [5.092, 2.412, -11.18], [2.364, 6.89, -10.807], [5.01, 0.021, -10.333], [1.294, 4.67, -10.019], [3.894, 5.368, -9.738], [3.856, 2.701, -9.069], [1.343, 2.228, -9.025], [4.319, 0.303, -8.398], [2.475, 7.592, -8.115], [1.31, 5.156, -8.111], [3.841, 4.936, -8.072], [0.034, 5.112, -7.278], [2.549, 5.061, -7.226], [4.913, 0.077, -7.113], [4.854, 2.574, -7.092], [2.835, 2.525, -7.069], [5.104, 6.435, -6.367], [2.562, 6.331, -6.339], [2.566, 1.287, -6.296], [2.543, 3.802, -6.29], [0.014, 1.296, -6.282], [0.02, 3.841, -6.288], [1.302, 6.397, -5.444], [3.802, 6.393, -5.435], [1.308, 1.281, -5.404], [1.282, 3.807, -5.393], [3.836, 3.845, -5.38], [3.801, 1.269, -5.361], [1.273, 5.108, -4.522], [1.284, -0.003, -4.516], [3.841, 5.123, -4.512], [3.83, 7.655, -4.504], [1.28, 2.546, -4.489], [3.837, 2.56, -4.489], [2.554, -0.003, -3.604], [2.556, 2.558, -3.595], [2.554, 5.114, -3.611], [5.115, -0.004, -3.61], [5.116, 2.554, -3.596], [5.117, 5.114, -3.607], [2.555, 1.278, -2.71], [2.555, 3.832, -2.71], [2.555, 6.387, -2.71], [5.11, 1.278, -2.71], [5.11, 3.832, -2.71], [5.11, 6.387, -2.71], [3.832, 6.387, -1.807], [3.832, 1.278, -1.807], [3.832, 3.832, -1.807], [1.278, 6.387, -1.807], [1.278, 1.278, -1.807], [1.278, 3.832, -1.807], [3.832, 7.665, -0.903], [3.832, 2.555, -0.903], [3.832, 5.11, -0.903], [1.278, 7.665, -0.903], [1.278, 2.555, -0.903], [1.278, 5.11, -0.903], [0.0, 5.11, 0.0], [0.0, 0.0, 0.0], [0.0, 2.555, 0.0], [2.555, 5.11, 0.0], [2.555, 0.0, 0.0], [2.555, 2.555, 0.0], [0.0, 6.387, 0.903], [0.0, 1.278, 0.903], [0.0, 3.832, 0.903], [2.555, 6.387, 0.903], [2.555, 1.278, 0.903], [2.555, 3.832, 0.903], [1.278, 3.832, 1.807], [1.278, 6.387, 1.807], [1.278, 1.278, 1.807], [3.832, 3.832, 1.807], [3.832, 6.387, 1.807], [3.832, 1.278, 1.807], [1.278, 5.11, 2.71], [1.278, 7.665, 2.71], [1.278, 2.555, 2.71], [3.832, 5.11, 2.71], [3.832, 7.665, 2.71], [3.832, 2.555, 2.71], [2.555, 2.555, 3.611], [2.555, 5.113, 3.607], [2.557, -0.001, 3.6], [0.0, 2.56, 3.616], [0.002, 5.106, 3.605], [0.0, 0.003, 3.594], [5.111, 6.394, 4.482], [2.557, 6.393, 4.5], [2.556, 3.828, 4.521], [2.548, 1.276, 4.524], [0.003, 3.827, 4.531], [5.106, 1.283, 4.525], [3.856, 6.389, 5.373], [1.258, 6.389, 5.379], [3.828, 1.263, 5.411], [3.824, 3.856, 5.42], [1.292, 3.844, 5.43], [1.27, 1.261, 5.427], [3.833, 7.647, 6.295], [1.285, 5.131, 6.291], [3.848, 5.141, 6.298], [1.239, 0.005, 6.311], [3.818, 2.585, 6.344], [1.288, 2.542, 6.392], [2.548, 7.364, 7.087], [2.572, 2.368, 7.129], [2.572, 5.448, 7.15], [0.016, 5.123, 7.219], [5.062, 7.632, 7.312], [5.073, 2.555, 7.339], [0.021, 6.332, 8.124], [0.049, 3.861, 8.141], [4.923, 1.259, 8.194], [2.608, 4.919, 8.537], [3.108, 1.199, 8.741], [1.739, 6.631, 9.07], [1.398, 3.982, 9.326], [4.248, 5.054, 9.764], [0.23, 1.826, 10.296], [2.931, 2.763, 10.701], [0.31, 7.146, 11.098], [2.84, 0.256, 11.399], [1.486, 4.92, 11.836], [3.953, 5.712, 12.279], [1.442, 2.398, 12.545], [4.107, 3.194, 12.958], [0.267, 0.251, 13.502], [2.917, 1.027, 13.846], [0.371, 5.396, 14.12], [2.825, 6.181, 14.564], [1.542, 3.218, 14.984], [3.997, 3.995, 15.387], [1.459, 0.713, 15.728], [4.1, 1.478, 16.092], [0.271, 6.206, 16.572], [2.919, 6.982, 17.037], [0.379, 3.697, 17.214], [2.824, 4.416, 17.634]]}, "structure_relaxed_in_r2scan": {"lattice_angstrom": [[5.11, 0.0, 0.0], [0.0, 7.665, 0.0], [-0.985, -0.323, 29.695]], "species": ["Ti", "Si", "Si", "Ti", "Ti", "Si", "Ti", "Si", "N", "Ti", "N", "N", "B", "B", "B", "B", "B", "N", "N", "N", "N", "N", "N", "B", "B", "B", "B", "B", "B", "N", "N", "N", "N", "N", "N", "B", "B", "B", "B", "B", "B", "N", "N", "N", "N", "N", "N", "B", "B", "B", "B", "B", "B", "N", "N", "N", "N", "N", "N", "B", "B", "B", "B", "B", "B", "N", "N", "N", "N", "N", "N", "B", "B", "B", "B", "B", "B", "N", "N", "N", "N", "N", "N", "B", "B", "B", "B", "B", "B", "N", "N", "N", "N", "N", "N", "B", "B", "B", "B", "B", "B", "N", "N", "N", "N", "N", "N", "B", "B", "B", "B", "B", "B", "N", "N", "N", "N", "Si", "Ti", "Si", "Ti", "Ti", "Si", "Si", "Ti", "Ti", "Si", "Si", "Ti", "Ti", "Si", "Si", "Ti", "Ti", "Si", "Si", "Ti", "Ti", "Si", "Si", "Ti"], "cartesian_positions_angstrom": [[2.544, 1.813, -11.528], [5.069, 2.507, -11.149], [2.349, 7.0, -10.78], [4.984, 0.113, -10.282], [1.306, 4.756, -10.013], [3.922, 5.479, -9.752], [3.835, 2.779, -9.04], [1.332, 2.251, -9.007], [4.287, 0.275, -8.379], [2.47, 7.491, -8.084], [1.314, 5.211, -8.107], [3.835, 4.975, -8.098], [0.027, 5.128, -7.293], [2.551, 5.055, -7.236], [4.905, 0.074, -7.111], [4.911, 2.576, -7.131], [2.796, 2.527, -7.102], [5.095, 6.436, -6.362], [2.565, 6.324, -6.328], [2.558, 1.291, -6.32], [2.55, 3.805, -6.307], [0.016, 1.302, -6.303], [0.021, 3.841, -6.316], [1.295, 6.4, -5.453], [3.801, 6.39, -5.433], [1.31, 1.282, -5.417], [1.284, 3.821, -5.414], [3.837, 3.842, -5.402], [3.799, 1.262, -5.388], [1.273, 5.115, -4.522], [1.284, -0.0, -4.524], [3.837, 5.113, -4.516], [3.827, 7.658, -4.51], [1.28, 2.555, -4.503], [3.836, 2.555, -4.505], [2.549, -0.002, -3.61], [2.556, 2.556, -3.607], [2.551, 5.113, -3.617], [5.117, -0.004, -3.616], [5.114, 2.553, -3.608], [5.113, 5.113, -3.616], [2.555, 1.278, -2.71], [2.555, 3.832, -2.71], [2.555, 6.387, -2.71], [5.11, 1.278, -2.71], [5.11, 3.832, -2.71], [5.11, 6.387, -2.71], [3.832, 6.387, -1.807], [3.832, 1.278, -1.807], [3.832, 3.832, -1.807], [1.278, 6.387, -1.807], [1.278, 1.278, -1.807], [1.278, 3.832, -1.807], [3.832, 7.665, -0.903], [3.832, 2.555, -0.903], [3.832, 5.11, -0.903], [1.278, 7.665, -0.903], [1.278, 2.555, -0.903], [1.278, 5.11, -0.903], [0.0, 5.11, 0.0], [0.0, 0.0, 0.0], [0.0, 2.555, 0.0], [2.555, 5.11, 0.0], [2.555, 0.0, 0.0], [2.555, 2.555, 0.0], [0.0, 6.387, 0.903], [0.0, 1.278, 0.903], [0.0, 3.832, 0.903], [2.555, 6.387, 0.903], [2.555, 1.278, 0.903], [2.555, 3.832, 0.903], [1.278, 3.832, 1.807], [1.278, 6.387, 1.807], [1.278, 1.278, 1.807], [3.832, 3.832, 1.807], [3.832, 6.387, 1.807], [3.832, 1.278, 1.807], [1.278, 5.11, 2.71], [1.278, 7.665, 2.71], [1.278, 2.555, 2.71], [3.832, 5.11, 2.71], [3.832, 7.665, 2.71], [3.832, 2.555, 2.71], [2.556, 2.548, 3.612], [2.552, 5.111, 3.61], [2.554, 0.005, 3.609], [-0.002, 2.554, 3.618], [0.003, 5.104, 3.607], [0.002, 0.004, 3.602], [5.113, 6.391, 4.482], [2.552, 6.395, 4.496], [2.554, 3.822, 4.513], [2.551, 1.279, 4.533], [0.004, 3.823, 4.532], [5.11, 1.283, 4.53], [3.855, 6.382, 5.377], [1.256, 6.384, 5.39], [3.835, 1.263, 5.421], [3.818, 3.85, 5.426], [1.295, 3.843, 5.437], [1.269, 1.26, 5.44], [3.834, 7.64, 6.291], [1.284, 5.125, 6.287], [3.843, 5.14, 6.3], [1.251, -0.002, 6.32], [3.818, 2.577, 6.351], [1.295, 2.541, 6.397], [2.557, 7.416, 7.101], [2.576, 2.366, 7.157], [2.565, 5.394, 7.136], [0.016, 5.118, 7.229], [5.063, 7.637, 7.309], [5.08, 2.553, 7.345], [-0.007, 6.338, 8.129], [0.061, 3.857, 8.126], [4.939, 1.263, 8.205], [2.583, 4.886, 8.502], [3.137, 1.188, 8.751], [1.733, 6.62, 9.03], [1.38, 3.981, 9.335], [4.226, 5.053, 9.754], [0.277, 1.803, 10.292], [2.992, 2.794, 10.692], [0.297, 7.127, 11.083], [2.824, 0.279, 11.389], [1.51, 4.929, 11.83], [3.968, 5.706, 12.279], [1.473, 2.384, 12.549], [4.124, 3.158, 12.975], [0.281, 0.211, 13.495], [2.933, 0.985, 13.858], [0.376, 5.344, 14.122], [2.84, 6.134, 14.568], [1.554, 3.161, 15.001], [4.013, 3.927, 15.383], [1.466, 0.645, 15.734], [4.108, 1.409, 16.12], [0.279, 6.12, 16.59], [2.924, 6.911, 17.052], [0.365, 3.599, 17.225], [2.812, 4.31, 17.621]]}}], "notes_on_the_results": {"notes": ["in cell 3 one or more of the contact's atoms have at least four N neighbours, as in their nitride, which the mixed layer's thickness can miss; the barrier is that of this reacted interface", "the search could add or remove atoms at the chemical potentials given, as if from a reservoir, and the interface energy includes what that gained; had the two crystals been their only source, with pure elements left over, the same cells would give 4.16 J/m², or less if those elements reacted in turn"]}, "run_times": ["structure search with the learned potential PET-MAD, 3 runs (141 to 203 atoms): 574 to 1,831 s each on 16 vCPUs (AMD EPYC, Intel Xeon).", "r²SCAN relaxation in our DFT code, 3 runs (141 to 203 atoms): 189 to 535 s each on 16 vCPUs (AMD EPYC).", "r²SCAN single point in our DFT code (203 atoms): 962 s on 16 vCPUs (AMD EPYC).", "r²SCAN single point in our DFT code, 2 runs (141 to 149 atoms): 62 to 89 s each on 16 vCPUs (AMD EPYC)."]}